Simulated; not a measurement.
{"formula": "MgSiO3", "space_group": "C2/c", "property": "electric field gradients and quadrupole couplings", "method": {"name": "r²SCAN", "program": "dft", "known_error": "In our tests on 74 crystals, 83 quadrupole couplings of various elements lay typically 10% from the measured ones, and within 25% four times in five, though small ones can be far off."}, "notes": ["The gradients are for atoms at rest. Vzz is the tensor's principal value of largest size. A coupling is the size of eQVzz/h, for the isotope's tabulated quadrupole moment Q (Stone, IAEA, INDC(NDS)-0833, 2021). A site's number counts its element's sites in the structure's order.", "The remaining notes are on the crystal's structure and ground state.", "A real form can lie above another if it is made at high pressure or temperature. DFT can also misrank two forms, as r²SCAN puts rutile above anatase, and hcp Co above bcc.", "The gap in r²SCAN is typically 20 to 30% too narrow, by our tests."], "caution": "Some of these results are doubtful; see the notes after them.", "values": {"sites": {"Mg1": {"Vzz_1e21_V_per_m2": 0.83, "asymmetry": 0.45, "Vzz_axis": "at 47° to its shortest bond (to O)", "isotope": "25Mg", "quadrupole_coupling_size_MHz": 3.98, "highest_NQR_line_MHz": 1.15}, "Mg2": {"Vzz_1e21_V_per_m2": -2.85, "asymmetry": 0.1, "Vzz_axis": "towards a neighbouring O", "isotope": "25Mg", "quadrupole_coupling_size_MHz": 13.7, "highest_NQR_line_MHz": 4.11}, "Si": {"Vzz_1e21_V_per_m2": -4.31, "asymmetry": 0.36}, "O1": {"Vzz_1e21_V_per_m2": 5.82, "asymmetry": 0.57, "isotope": "17O", "quadrupole_coupling_size_MHz": 3.6, "highest_NQR_line_MHz": 1.02}, "O2": {"Vzz_1e21_V_per_m2": 5.36, "asymmetry": 0.35, "isotope": "17O", "quadrupole_coupling_size_MHz": 3.32, "highest_NQR_line_MHz": 0.973}, "O3": {"Vzz_1e21_V_per_m2": 7.73, "asymmetry": 0.99, "isotope": "17O", "quadrupole_coupling_size_MHz": 4.78, "highest_NQR_line_MHz": 1.27}}}, "structure": {"cell": {"a": 9.39, "b": 8.818, "c": 4.994, "beta": 102.46}, "sites": [["Mg", "4e", 0, 0.0958, 0.25], ["Mg", "4e", 0, 0.7286, 0.25], ["Si", "8f", 0.2017, 0.4095, 0.2853], ["O", "8f", 0.1211, 0.2655, 0.1322], ["O", "8f", 0.1217, 0.0916, 0.6408], ["O", "8f", 0.1469, 0.4419, 0.5784]], "relaxed_in": "r²SCAN", "starting_structure": "a calculated one from the Materials Project"}, "ground_state": {"method": "r²SCAN", "program": "dft", "energy_above_hull_meV_per_atom": 9, "magnetic_order": "none"}, "notes_on_the_results": {"notes": ["Where the asymmetry is near 1, Vzz's sign and axis say little.", "The remaining notes are on the crystal's structure and ground state.", "The crystal lies 9 meV per atom above another structure of this formula, a measured one (COD 1548551) in space group P2_1/c."]}, "run_times": {"this_property": ["r²SCAN single point with electric field gradients (20 atoms, 196 k-points): 5 s on 16 vCPUs (AMD EPYC)."]}}